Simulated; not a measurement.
{"formula": "ZrTi2O", "space_group": "Cmmm", "property": "orbital make-up of the electronic states", "method": {"name": "r²SCAN, with Löwdin's projections of the states", "program": "our DFT code", "known_error": "In our tests on 61 crystals, our DFT code and VASP agreed within 0.05 eV on a centre and 1 point on a share nine times in ten, but another choice of orbitals often changes a share by 10 to 60% of itself, and typically moves a centre by 0.1 eV, or by 0.3 for an early metal's d and 0.7 for a metal's p."}, "notes": ["Our DFT code projects the states on free atoms' orbitals, made orthogonal by Löwdin's method, and our own script averages over energy, so counts and shares are approximate.", "A shell's centre is the mean energy of the middle 80% of its filled states, over all its element's atoms, and its marks are the means around their 10% and 90% points. Its count includes its share of the bonds, so a formally empty shell has one too.", "What a shell has below the lowest energy that is counted, as in the 2s bands of N, O and F, is left out, so its count can be short.", "Energies are from the Fermi level, and states are counted down to −12 eV. A shell may have gaps between its marks, so its centre is a mean and needn't be a level. Weight in a distant band can pull a mark far out, and the centre too.", "Densities of states are of both spins, and are converged to about 5%, except beside narrow peaks and in dips. Those at the Fermi level are averaged over about 0.1 eV, so beside a steep edge they take in its tail.", "The rest of the states lies in shells that aren't named, such as most elements' outer s, or in no orbital, as between the atoms. Most metals' empty p shells aren't projected on, so their neighbours' counts and shares take in part of that weight."], "caution": "The crystal's structure or ground state is in some doubt; see the notes after the results.", "values": {"filled_shells": {"Zr 4d": {"electrons_per_atom": 3.0, "centre_eV": -1.72, "lower_mark_eV": -4.9, "upper_mark_eV": -0.5}, "Ti 3d": {"electrons_per_atom": 2.8, "centre_eV": -1.56, "lower_mark_eV": -5.4, "upper_mark_eV": -0.4}, "O 2p": {"electrons_per_atom": 4.9, "centre_eV": -7.29, "lower_mark_eV": -7.9, "upper_mark_eV": -6.1}}, "states_at_the_fermi_level_per_eV_per_atom": 0.57, "mean_states_per_eV_per_atom_in_ranges_from_the_fermi_level": {"−1.5 to 0 eV": 0.81, "−0.3 to 0 eV": 0.58, "0 to 0.3 eV": 0.52, "0 to 1.5 eV": 0.8}, "shares_at_the_fermi_level_percent": {"Ti 3d": 57, "Zr 4d": 33, "O 2p": 1, "the rest": 9}, "states_at_the_fermi_level_per_eV_per_atom_of_its_element": {"Zr 4d": 0.75, "Ti 3d": 0.65, "O 2p": 0.025}}, "structure": {"cell": {"a": 4.664, "b": 8.401, "c": 3.022}, "sites": [["Zr", "2a", 0, 0, 0], ["Ti", "4j", 0, 0.3293, 0.5], ["O", "2b", 0.5, 0, 0]], "relaxed_in": "r²SCAN", "starting_structure": "a calculated one from the Materials Project"}, "ground_state": {"method": "r²SCAN", "program": "our DFT code", "energy_above_hull_meV_per_atom": 0, "magnetic_order": "none"}, "notes_on_the_results": {"notes": ["Within 1.5 eV of the Fermi level the density of states, per eV and atom and averaged over about 0.1 eV, is highest (1.27) at −0.85 eV. It stays above half of that from −2.23 to −0.58 eV. Within 1.5 eV of the Fermi level it is lowest (0.39) at −0.35 eV.", "The remaining notes are on the crystal's structure and ground state.", "Learned potentials relaxed some other structures of this formula and put them higher, and DFT didn't calculate them, so one may still be lower."]}, "run_times": {"this_property": ["Our DFT code, r²SCAN single point with density of states (4 atoms, 972 k-points, 5,632-point k-mesh for the density of states): 27 s on 4 vCPUs (AMD EPYC)."]}}